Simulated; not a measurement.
{"formula": "Ga2(HPO3)3", "space_group": "P6_3/m", "property": "lattice thermal conductivity", "of": {"temperature_K": 600}, "method": {"name": "the phonons' Boltzmann equation with three-phonon, four-phonon and isotope scattering, and wave-like tunnelling between branches, on forces from r²SCAN", "program": "The DFT code, phono3py 4.13 and FourPhonon 1.3, with our own scripts for the force constants", "known_error": "In our test of r²SCAN near 300 K on 7 crystals with such strongly damped phonons, it was typically a factor of 1.4 from the measured value, and mostly too low. None of those was a metal or a magnet, or held hydrogen."}, "notes": ["The conductivity is a mean over directions, for the perfect lattice as it is at 0 K, whether or not that survives to this temperature.", "The force constants were fitted to the forces in 44 randomly displaced supercells, with Born charges found by perturbation theory with r²SCAN.", "The strongest bonds set the cubic forces' share, which says little of a loosely held atom.", "The carriers' medians are weighted by the heat that each mode carries, and that of the free path needn't be the product of the other two. These medians follow whichever modes still carry the heat, so more scattering can raise them.", "The carriers' speed along a direction is only its part that way, and the figures that name no direction are of the mean.", "Branches are counted from the lowest at each wavevector.", "The phonons' mesh has 175 wavevectors, and a listed mode's share of the heat is that of all its equivalent wavevectors together. The modes nearest Γ also stand for the longer waves that the mesh misses, so their shares, and those of the lowest frequencies, depend on the mesh. The four-phonon rates are sampled at random, so the lifetime and share of a mode that is scattered mostly that way can be far off.", "Tunnelling between branches is in the conductivity, and is left out of the shares of the heat and of the medians.", "Hydrogen's zero-point motion is large, and its effect on the force constants is left out. In our test, r²SCAN gave LiH 1.5 times its measured conductivity, and NaH 3 times a pressed pellet's.", "An element's sites are numbered in the order in which the structure lists them.", "Wavevectors q are in the reciprocal axes of the conventional cell.", "The remaining notes are on the crystal's structure and ground state.", "The gap in r²SCAN is typically 20 to 30% too narrow, by our tests."], "caution": "Some of these results are doubtful; see the notes after them.", "structure": {"cell": {"a": 7.942, "c": 7.253}, "sites": [["Ga", "4f", "1/3", "2/3", 0.0504], ["H", "6h", 0.0262, 0.1829, 0.25], ["P", "6h", 0.3568, 0.0475, 0.25], ["O", "6h", 0.1297, 0.5188, 0.25], ["O", "12i", 0.1642, 0.7317, 0.5739]], "relaxed_in": "r²SCAN", "starting_structure": "a measured one from the Crystallography Open Database"}, "values": {"conductivity_W_per_m_K": 1.6, "conductivity_by_axis_W_per_m_K": {"a": 1.0, "b": 1.0, "c": 2.8}, "isotopically_pure_conductivity_W_per_m_K": 1.6, "conductivity_in_100_nm_grains_W_per_m_K": 1.4, "conductivity_by_axis_within_one_100_nm_grain_W_per_m_K": {"a": 0.93, "b": 0.93, "c": 2.4}, "frequency_below_which_heat_is_carried_in_100_nm_grains_cm-1": {"50%": 56, "90%": 256}, "percent_of_heat_by_the_lowest_three_branches_in_100_nm_grains": 69, "lattice_thermal_diffusivity_mm2_per_s": 0.57, "isochoric_heat_capacity_MJ_per_m3_K": 2.82, "heat_carriers": {"median_free_path_nm": 10, "median_speed_km_per_s": 2.7, "median_lifetime_ps": 3.2, "percent_of_heat_capacity_that_carries_half_the_heat": 0.66}, "heat_carriers_along_the_best_direction": {"median_speed_km_per_s": 2.6, "median_lifetime_ps": 1.8, "percent_of_heat_capacity_that_carries_half_the_heat": 0.61}, "heat_carriers_along_the_worst_direction": {"median_speed_km_per_s": 1.6, "median_lifetime_ps": 5.1, "percent_of_heat_capacity_that_carries_half_the_heat": 0.23}, "frequency_below_which_heat_is_carried_cm-1": {"50%": 48, "90%": 228}, "percent_of_heat_by_frequency_cm-1": {"0 to 100": 80, "100 to 200": 9, "200 to 300": 4, "300 to 400": 1, "400 to 500": 1, "500 to 600": 1, "600 to 700": 0, "700 to 800": 0, "800 to 900": 0, "900 to 1000": 1, "over 1000": 5}, "percent_of_heat_by_branch": {"1": 20, "2": 28, "3": 25, "4": 2, "5": 2, "6": 2, "7 to 102": 20}, "modes_that_carry_the_most_heat": [{"branch": 3, "at": "q = (0, 0, 1/7)", "equivalent_wavevectors": 2, "frequency_cm-1": 47, "speed_km_per_s": 7.0, "lifetime_ps": 16, "percent_of_heat": 12.0}, {"branch": 2, "at": "q = (1/5, 0, 1/7)", "equivalent_wavevectors": 12, "frequency_cm-1": 34, "speed_km_per_s": 2.7, "lifetime_ps": 11, "percent_of_heat": 9.3}, {"branch": 3, "at": "q = (1/5, 0, 1/7)", "equivalent_wavevectors": 12, "frequency_cm-1": 56, "speed_km_per_s": 5.9, "lifetime_ps": 1.8, "percent_of_heat": 6.9}, {"branch": 1, "at": "q = (1/5, 0, 1/7)", "equivalent_wavevectors": 12, "frequency_cm-1": 26, "speed_km_per_s": 2.3, "lifetime_ps": 7.9, "percent_of_heat": 4.8}, {"branch": 2, "at": "q = (1/5, 0, 0)", "equivalent_wavevectors": 6, "frequency_cm-1": 27, "speed_km_per_s": 2.7, "lifetime_ps": 8.4, "percent_of_heat": 4.1}, {"branch": 1, "at": "q = (1/5, 0, 0)", "equivalent_wavevectors": 6, "frequency_cm-1": 18, "speed_km_per_s": 1.8, "lifetime_ps": 14, "percent_of_heat": 2.8}, {"branch": 2, "at": "q = (1/5, 0, 2/7)", "equivalent_wavevectors": 12, "frequency_cm-1": 47, "speed_km_per_s": 2.8, "lifetime_ps": 4.0, "percent_of_heat": 2.6}, {"branch": 2, "at": "q = (1/5, 1/5, 1/7)", "equivalent_wavevectors": 12, "frequency_cm-1": 50, "speed_km_per_s": 2.3, "lifetime_ps": 5.4, "percent_of_heat": 2.5}], "heat_capacity_weighted_anharmonic_linewidth_percent_of_frequency": 5.8, "that_linewidth_without_four_phonon_scattering_percent": 3.5, "cubic_forces_at_classical_thermal_displacements_percent_of_harmonic": 20, "four_phonon_percent_of_heat_carrying_phonons_scattering": 34, "tunnelling_percent_of_conductivity": 34}, "ground_state": {"method": "r²SCAN", "program": "dft", "energy_above_hull_meV_per_atom": 0, "magnetic_order": "none"}, "notes_on_the_results": {"notes": ["The conductivity would be 54% higher without four-phonon scattering, and 1% lower in the relaxation-time approximation.", "Our own correction for the longest sound waves, which phono3py's mesh samples poorly, gives 10% of the conductivity.", "The grains' walls are taken to scatter every phonon. The conductivity in grains includes 0.54 W/(m K) of tunnelling, which was calculated again with the walls' scattering added to the modes' widths. The values by axis within one grain include tunnelling.", "Tunnelling isn't calculated again for the mean values without four-phonon scattering and with one isotope of each element, but is held at 0.54 W/(m K).", "By the fitted force constants, the lowest optical mode at Γ is 81 cm⁻¹, with 63% of its kinetic energy on O (55% on O2) and 30% on Ga; and the lowest mode of the waves that double the cell, at M, is 34 cm⁻¹, moving the atoms mostly perpendicular to c, with 41% of its kinetic energy on Ga, 38% on O (25% on O2 and 12% on O1) and 21% on P. Under 40 cm⁻¹ the fit can be off by tens of cm⁻¹, and can hide a weak instability. A mode can be low because its atoms are heavy, so these shares needn't show which atom is held most loosely.", "At 600 K its phonons are strongly damped. Heat then also shifts their frequencies, which is left out, and can change the value by a third or more.", "A separate calculation of its harmonic spectrum, by frozen waves, found no imaginary mode at its own wavevectors."]}, "run_times": {"this_property": ["Drawing of randomly displaced supercells: 3 s on 4 vCPUs (AMD EPYC).", "r²SCAN single point, 48 runs: from 7 s (102 atoms, 2 k-points) to 35 s (170 atoms, 2×2×2 k-mesh) on 16 vCPUs, summing to 12 min.", "r²SCAN DFPT permittivity and Born charges with their ground state (34 atoms, 36 k-points, further k-points of its own for the field's response): 11 s on 16 vCPUs (AMD EPYC).", "phono3py and FourPhonon, phonon Boltzmann transport with three-phonon scattering and randomly sampled four-phonon processes, after a fit of force constants to given forces (34 atoms, 175 three-phonon q-points): 4.3 min on 16 vCPUs (AMD EPYC).", "Together these used 4.4 vCPU-hours."]}}